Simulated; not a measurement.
{"formula": "BiCrGeO5", "space_group": "P-1", "property": "refractive index and optical absorption", "method": {"name": "r²SCAN+U by independent particles, moved to HSE06's gap, without excitons, local fields, phonons or spin–orbit coupling", "program": "dft", "known_error": "We have no test on magnets, and in our tests on 54 other crystals with direct gaps over 1.2 eV, it missed the refractive index measured below the gap by 3% on average."}, "notes": ["In a magnet one shift for all transitions is crude, and those within an ion's own shell, which colour many such crystals, are missing. If p, d or f levels of Bi form a band edge, spin–orbit coupling mixes them, which can brighten a weak or forbidden transition, though not one that parity forbids, and can shrink the spread between polarisations.", "Spin–orbit coupling, which is left out, narrows the band gap by an estimated 0.27 eV, and may move the onsets by as much.", "The onsets share the error of HSE06's gap. In our tests on 44 magnetic insulators of 3d metals, HSE06 missed the measured gap, mostly an edge of absorption, by 0.7 eV on average, and was usually too wide.", "The remaining notes are on the crystal's structure and ground state.", "In our tests on oxides, the gap in r²SCAN with a U missed measured ones by 0.5 eV on average, and was about as often too wide as too narrow.", "With spin–orbit coupling a gap in r²SCAN+U is usually too narrow, so it needn't be nearer the real one than the gap without.", "r²SCAN+U can choose the wrong magnetic order, or give one to a crystal that really has none."], "caution": "The crystal's structure or ground state is in some doubt; see the notes after the results.", "structure": {"cell": {"a": 5.44, "b": 5.747, "c": 7.147, "alpha": 108.28, "beta": 99.91, "gamma": 106.9}, "sites": [["Bi", "2i", 0.3249, 0.6924, 0.2238], ["Cr", "1a", 0, 0, 0], ["Cr", "1b", 0, 0, 0.5], ["Ge", "2i", 0.3132, 0.6661, 0.7212], ["O", "2i", 0.0445, 0.8888, 0.2288], ["O", "2i", 0.0555, 0.6666, 0.8439], ["O", "2i", 0.2803, 0.3498, 0.5671], ["O", "2i", 0.2982, 0.8575, 0.5674], ["O", "2i", 0.3928, 0.2127, 0.0775]], "relaxed_in": "r²SCAN+U (U = 1 eV on Cr)", "starting_structure": "a calculated one from the Alexandria database"}, "values": {"refractive_index_at_long_wavelengths": 2.16, "electronic_permittivity": 4.67, "refractive_index_at_589_nm": 2.22, "refractive_index_at_589_nm_by_polarisation": {"at 51° from a": 2.2, "at 37° from c": 2.22, "at 37° from b": 2.26}, "birefringence_at_long_wavelengths": 0.055, "birefringence_at_589_nm": 0.059, "abbe_number": 25, "onset_of_direct_absorption_at_1_per_μm_eV": 3.72, "onset_above_band_gap_eV": 0.44, "onset_of_direct_absorption_at_10_per_μm_eV": 5.0, "direct_absorption_at_589_nm_per_μm": 0, "efficiency_of_an_ideal_solar_cell_0.5_μm_thick_by_direct_absorption_percent": 0.6}, "ground_state": {"method": "r²SCAN+U", "program": "dft", "energy_above_hull_meV_per_atom": 33, "magnetic_order": "antiferromagnetic"}, "notes_on_the_results": {"notes": ["Every transition is moved up by 1.13 eV, which makes the least direct gap 3.41 eV, as in HSE06. The band gap in HSE06 is 3.28 eV, and without phonons nothing is absorbed between the two.", "The transition across r²SCAN+U's least direct gap is weak: its Kane energy 2|p|²/m is 0.06 eV, as a mean over polarisations. The first transition at that point whose mean Kane energy is 1 eV or more lies 1.83 eV higher.", "Direct absorption that is under 1 per μm, but can still matter in a thick piece, begins at the least direct gap of 3.41 eV.", "Some polarisation reaches 1 per μm at 3.65 eV, and at 3.88 eV all of them do, a spread of 0.23 eV. The first polarisation lies at 35° from b and the last nearly perpendicular to the ab plane, 75° apart.", "Up to 10 eV, the mean ε₂, smoothed, has a peak of 7.0 at 7.3 eV.", "The remaining notes are on the crystal's structure and ground state.", "The crystal's relaxation began in space group C2/c with 16 atoms in the primitive cell, and didn't keep that symmetry.", "The ground state's band edges weren't searched for again with spin–orbit coupling, so its gap with that may be too wide."]}, "run_times": {"this_property": ["HSE06 single point with band energies (32 atoms, 24 k-points, bands at 5 k-points, spin-polarised): 1.8 min on 16 vCPUs (AMD EPYC).", "r²SCAN+U single point with independent-particle optics, 2 runs (32 atoms, 120 k-points, spin-polarised): 69 s (1 k-point for the optics, 64 empty bands) and 40 min (108 empty bands) on 16 vCPUs (AMD EPYC).", "Together these used 11 vCPU-hours."]}}